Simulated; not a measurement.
{"formula": "Ho3Os", "space_group": "Pnma", "property": "Bader charges", "method": {"name": "r²SCAN, with Bader's analysis of the density", "program": "our DFT code", "known_error": "In our tests on ten compounds of lanthanides with 4f in the core, our DFT code's charge on the lanthanide was 0.03 to 0.08 e higher than VASP's, and no other element's differed by more."}, "notes": ["Sites are numbered by element in the order of the structure's list, and are given only where an element's atoms differ by 0.05 e or more.", "A Bader charge is not an oxidation state: in a salt it's usually smaller, and in an alloy it also counts how the atoms share the space.", "Our own script averages the atoms' charges, and gives any maximum of the density on a bond between two like atoms of a non-metal or metalloid to those atoms.", "Electrons between the atoms, as in an electride, count as an atom's unless the density has a maximum there.", "The values leave out spin–orbit coupling.", "The remaining notes are on the crystal's structure and ground state.", "Ho is calculated as trivalent, with its 4f electrons held in the core, so their moment and levels are left out. Its PAW file is pslibrary's, regenerated with an added f projector that was set by agreement with VASP.", "The ground state's values with spin–orbit coupling are our DFT code's without it, plus the changes that VASP finds in r²SCAN, since our DFT code can't add it with our PAW files that hold 4f electrons in the core."], "values": {"mean_charges_e": {"Ho": 0.97, "Os": -2.9}, "charges_of_unlike_sites_e": {"Ho1": 0.91, "Ho2": 0.99}, "mean_basin_volumes_Å3": {"Ho": 22.2, "Os": 36.5}}, "structure": {"cell": {"a": 7.325, "b": 8.96, "c": 6.284}, "sites": [["Ho", "4c", 0.0417, 0.25, 0.128], ["Ho", "8d", 0.174, 0.0633, 0.6689], ["Os", "4c", 0.384, 0.25, 0.9642]], "relaxed_in": "r²SCAN", "starting_structure": "a calculated one from the Materials Project"}, "ground_state": {"method": "r²SCAN", "program": "our DFT code", "energy_above_hull_meV_per_atom": 0, "magnetic_order_without_4f_moments": "none"}, "run_times": {"this_property": ["Our DFT code, r²SCAN single point with Bader charges (16 atoms, 240 k-points): 31 s on 16 vCPUs (AMD EPYC)."]}}